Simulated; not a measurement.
{"formula": "Ca2Ir2Ga3", "space_group": "C2/m", "property": "electric field gradients and quadrupole couplings", "method": {"name": "r²SCAN", "program": "dft", "known_error": "These runs use's own PAW data, which differ from the ground state's."}, "notes": ["The gradients are for atoms at rest. Vzz is the tensor's principal value of largest size. A coupling is the size of eQVzz/h, for the isotope's tabulated quadrupole moment Q (Stone, IAEA, INDC(NDS)-0833, 2021). A site's number counts its element's sites in the structure's order.", "Spin–orbit coupling is left out, which can move the gradients at and beside Ir. In our tests it moved some heavy elements' by next to nothing, and Bi's in Bi₂Se₃ by over half."], "caution": "Some of these results are doubtful; see the notes after them.", "values": {"sites": {"Ca": {"Vzz_1e21_V_per_m2": -3.86, "asymmetry": 0.35, "isotope": "43Ca", "quadrupole_coupling_size_MHz": 3.8, "highest_NQR_line_MHz": 0.805}, "Ir": {"Vzz_1e21_V_per_m2": -27.6, "asymmetry": 0.53, "Vzz_axis": "towards a neighbouring Ga", "isotope": "191Ir", "quadrupole_coupling_size_MHz": 544, "highest_NQR_line_MHz": 284}, "Ga1": {"Vzz_1e21_V_per_m2": 14.5, "asymmetry": 0.64, "isotope": "69Ga", "quadrupole_coupling_size_MHz": 60.1, "highest_NQR_line_MHz": 32.1}, "Ga2": {"Vzz_1e21_V_per_m2": 8.25, "asymmetry": 0.92, "isotope": "69Ga", "quadrupole_coupling_size_MHz": 34.1, "highest_NQR_line_MHz": 19.3}}}, "structure": {"cell": {"a": 10.509, "b": 4.005, "c": 7.249, "beta": 116.36}, "sites": [["Ca", "4i", 0.3549, 0, 0.2308], ["Ir", "4i", 0.3747, 0, 0.7936], ["Ga", "2a", 0, 0, 0], ["Ga", "4i", 0.1489, 0, 0.4465]], "relaxed_in": "r²SCAN", "starting_structure": "a calculated one from the Alexandria database"}, "ground_state": {"method": "r²SCAN", "program": "dft", "energy_above_hull_meV_per_atom": 12, "magnetic_order": "none"}, "notes_on_the_results": {"notes": ["By Löwdin's projections in the DFT code, Ir's d orbitals hold 8.20 electrons, and dxy + dx²−y² − (dxz + dyz)/2 − dz² is +0.12, with z along the axis of Vzz. These counts move charge from anions to cations, so they compare only between sites with like neighbours, and to about 0.03 electron. A positive imbalance makes Vzz more positive, but uneven p orbitals, which aren't counted, often outweigh it.", "The gradient at Ir is less sure than the known error says.", "At Ca, Ga1 and Ga2, a coarser mesh of k-points may change the gradient by up to a quarter, or by 0.04 × 10²¹ V/m² where it is small.", "Where the asymmetry is near 1, Vzz's sign and axis say little."]}, "run_times": {"this_property": ["r²SCAN single point with electric field gradients (7 atoms, 2,916 k-points): 31 s on 16 vCPUs (Intel Xeon).", "r²SCAN single point with electric field gradients on a coarser k-mesh as a check (7 atoms, 1,470 k-points): 54 s on 4 vCPUs (Intel Xeon).", "r²SCAN single point (7 atoms, 672 k-points): 12 s on 16 vCPUs (AMD EPYC).", "Together these used 15 vCPU-minutes."]}}